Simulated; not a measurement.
{"formula": "Ca3AlP3", "space_group": "Pnma", "property": "point defect", "of": {"defect": "P vacancy", "site": ["P", "4c", 0.24, 0.25, 0.6271]}, "method": {"name": "DD-RSH-CAM supercell at one k-point, with the atoms held where r²SCAN left them after a search in PBEsol, and corrected for its size", "program": "VASP 6.6.1, with our DFT code for the band gap and the permittivities, and pydefect 0.10.1 for the correction", "known_error": "Seven anion vacancies' levels were 0.2 eV from measured ones on average."}, "notes": ["The remaining notes are on the crystal's structure and ground state.", "The gap in r²SCAN is typically 20 to 30% too narrow, by our tests."], "caution": "Some of these results are doubtful; see the notes after them.", "values": {"host_band_gap_eV": 1.73, "stable_charges": [3, 2, 1, 0], "further_charges_may_be_stable": true, "transition_levels": [{"charges": "+3/+2", "above_valence_band_eV": 0.37, "below_conduction_band_eV": 1.36}, {"charges": "+2/+1", "above_valence_band_eV": 0.59, "below_conduction_band_eV": 1.15}, {"charges": "+1/0", "above_valence_band_eV": 1.71, "below_conduction_band_eV": 0.02, "kind": "shallow donor"}]}, "structure": {"cell": {"a": 11.985, "b": 4.072, "c": 13.081}, "sites": [["Ca", "4c", 0.0716, 0.25, 0.1043], ["Ca", "4c", 0.2732, 0.25, 0.2902], ["Ca", "4c", 0.3548, 0.25, 0.001], ["Al", "4c", 0.0568, 0.25, 0.7027], ["P", "4c", 0.0414, 0.25, 0.3506], ["P", "4c", 0.0976, 0.25, 0.8822], ["P", "4c", 0.24, 0.25, 0.6271]], "relaxed_in": "r²SCAN", "starting_structure": "a calculated one from the Alexandria database"}, "ground_state": {"method": "r²SCAN", "program": "our DFT code", "energy_above_hull_meV_per_atom": 0, "magnetic_order": "none"}, "notes_on_the_results": {"notes": ["Charges from +3 to +1 were calculated, in a supercell of 84 atoms whose images lie 12.0 Å apart. There, at one mean-value k-point, away from Γ, VASP relaxed eight defect structures with PBEsol, and then, with r²SCAN, the best at each charge that the defect held. A relaxation stops, often at its first step in the second functional, once it is predicted to gain under 4 meV more in the first or 8 meV in the second, and that gain is counted. One that runs out of steps may have up to 50 meV left. The size correction (after Kumagai and Oba) uses a static permittivity of 15.0 to 16.9 by axis. Of three sites it is on the one that is lowest at a charge of +3, by 0.13 and 1.28 eV in PBEsol. Its other charges were started only there, and on another site its levels may differ.", "VASP then ran DD-RSH-CAM on three of the defect's structures and on the perfect cell, with the atoms held. Those are the states that were stable in r²SCAN or might become so, and the hybrid hasn't tested any other charge. The valence-band top is the perfect cell's highest level, moved by r²SCAN's step from its k-point to the true top, and the gap of 1.7 eV is DD-RSH-CAM's by our DFT code. DD-RSH-CAM's share of exact exchange falls from 100% at short range to 13% at long range, which is the inverse of the crystal's electronic permittivity, and is half way between at 0.4 Å.", "As the Fermi level rises through the gap, the defect's charge seems to go from +3 to +2, then +1, then 0. (+3/+2) lies 0.37 eV above the valence-band top and 1.36 eV below the conduction-band bottom. (+2/+1) lies 0.59 eV above the valence-band top and 1.15 eV below the conduction-band bottom. (+1/0) is shallow: no supercell had that charge, and a hydrogen-like model with a calculated band mass of 0.39 free-electron masses binds it by roughly 0.021 eV. No negative state was found to be stable in the gap.", "Counting from the valence-band top, the study from r²SCAN's energies, in HSE06's gap of 1.6 eV, has (+3/+2) at 0.27 eV; (+2/+1) at 0.54 eV; (+1/0) shallow, about 0.021 eV from the conduction-band bottom by a hydrogen-like model. That puts (+3/+2) 1.29 eV and (+2/+1) 1.02 eV below HSE06's conduction-band bottom.", "At a charge of +3, its nearest Al (at first 2.41 Å away) moves about 0.85 Å outwards, and its 2 nearest Ca (at first 2.86 Å away) move about 0.2 Å outwards. At a charge of +2, with one unpaired electron and 73% of the atoms' spin on one Al, three P and four Ca, its nearest Al (at first 2.41 Å away) moves about 0.35 Å outwards, and its 2 nearest Ca (at first 2.86 Å away) move about 0.1 Å outwards. At a charge of +1, its nearest Al (at first 2.41 Å away) moves about 0.1 Å inwards, and its 2 nearest Ca (at first 2.86 Å away) move about 0.05 Å outwards.", "No run was made at a charge of 0, so a deeper state there isn't ruled out. No run was made at a negative charge, since the search stops where PBEsol shows no level of the defect's own for more electrons, so such a state isn't ruled out. No search was made for a distortion that traps its electron on the host's atoms, and one so light is taken to stay free.", "The study in r²SCAN has these doubts, which the hybrid hasn't tested. A separate search, for the crystal's doping limits, found this defect lower, with a formation energy at the valence-band top of −0.26 eV at a charge of +1, though perhaps on another site. So a stable charge or a level may be missing or wrong here.", "A shallow level's depth isn't the hybrid's own, since the model takes its mass and permittivity from the study in r²SCAN. The charge +2 is stable by only 0.11 eV, which is within this method's error, so it may not be stable at all.", "The remaining notes are on the crystal's structure and ground state.", "Learned potentials relaxed some other structures of this formula and put them higher, and DFT didn't calculate them, so one may still be lower."]}, "run_times": {"this_property": ["Our DFT code, r²SCAN DFPT permittivity and Born charges with their ground state (28 atoms, 40 k-points, further k-points of its own for the field's response): 75 s on 16 vCPUs (AMD EPYC).", "Our DFT code, RPA@r²SCAN dielectric matrix at one q-point with its ground state (28 atoms, 2 k-points, 2,663 empty bands, 100 eV screening cutoff): 98 s on 16 vCPUs (AMD EPYC).", "Our DFT code, DD-RSH-CAM single point (28 atoms, 24 k-points): 3.5 min on 32 vCPUs (Intel Xeon).", "Our DFT code, r²SCAN single point (28 atoms, 20 k-points): 18 s on 4 vCPUs (AMD EPYC).", "Our DFT code, HSE06 single point (28 atoms, 24 k-points): 2.5 min on 32 vCPUs (AMD EPYC).", "Our DFT code, r²SCAN single point with band energies (28 atoms, 32 k-points, bands at 4 k-points): 25 s on 4 vCPUs (AMD EPYC).", "Our DFT code, r²SCAN DFPT Γ-point phonons, permittivity and Born charges with their ground state (28 atoms, 40 k-points, further k-points of its own for the field's response): 2.8 min on 16 vCPUs (AMD EPYC).", "pydefect, finite-size charge corrections, 14 runs: 2 to 3 s each on 4 vCPUs, summing to 34 s.", "Its runs, timed or not, include those on the perfect crystal, and the semilocal search for the defect's structures."]}}